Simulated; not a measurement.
{"formula": "CsYCdSe3", "space_group": "Cmcm", "property": "relaxed structure and ground state", "method": {"name": "PBE0", "program": "dft", "in_general": "The crystal is relaxed with density functional theory in a plane-wave PAW code, using PBE0, a hybrid functional with a quarter of exact exchange, with spin. DFT starts from a learned potential's guess (PET-MAD or PET-OMat) where that lies near the starting structure, and from the starting structure too where the guess goes far. A few collinear magnetic orders are tried wherever a moment survives, and the relaxation keeps the starting symmetry unless such an order lowers it. All this is at 0 K, for perfectly ordered crystals, without zero-point energy, spin–orbit coupling, a Hubbard U or long-range dispersion forces. Here r²SCAN relaxes each crystal first and searches its magnetic orders. PBE0 then relaxes it again on a coarser k-mesh, and its energy is corrected to the usual mesh by the change that r²SCAN shows between the two. In HSE06, where we tested it, that leaves an error of about 2 meV per atom in an insulator, and up to 20 in a metal. Where both functionals give a crystal no moments and a gap of over 0.15 eV, and r²SCAN shows that the coarser mesh displaces its structure, that is corrected in the same way."}, "values": {"volume_Å3_per_atom": 32.34, "density_g_per_cm3": 4.89, "formation_energy_eV_per_atom": -1.57, "band_gap_eV": 3.75, "least_direct_gap_eV": 3.75, "magnetic_order": "none"}, "structure": {"cell": {"a": 4.279, "b": 16.239, "c": 11.17}, "sites": [["Cs", "4c", 0, 0.2567, 0.25], ["Y", "4a", 0, 0, 0], ["Cd", "4c", 0, 0.5398, 0.25], ["Se", "4c", 0, 0.9407, 0.25], ["Se", "8f", 0, 0.3834, 0.5461]], "relaxed_in": "PBE0", "starting_structure": "a measured one from the Crystallography Open Database", "before_relaxation": {"space_group": "Cmcm", "cell": {"a": 4.239, "b": 15.819, "c": 11.064}, "sites": [["Cs", "4c", 0, 0.2576, 0.25], ["Y", "4a", 0, 0, 0], ["Cd", "4c", 0, 0.5423, 0.25], ["Se", "4c", 0, 0.9408, 0.25], ["Se", "8f", 0, 0.3796, 0.5451]]}}, "measured": ["Measured at 153 K: a = 4.239 Å, b = 15.819 Å and c = 11.064 Å (Mitchell et al., Inorganic Chemistry, 2003; COD 4313788). The relaxed volume is 4.6% larger. In the measured cell, the relaxed fractional coordinates put every atom within 0.07 Å of its measured place."], "notes_on_the_results": {"notes": ["Relaxed CsYCdSe₃: space group Cmcm, 12 atoms in the primitive cell, 32.34 Å³ per atom, 4.89 g/cm³", "Neighbours: Cs has 8 Se (2 at 3.67, 4 at 3.87 and 2 at 3.89 Å). Y has 6 Se (4 at 2.90 and 2 at 2.95 Å) [YSe₆ octahedron, angles 85 to 95°]. Cd has 4 Se (2 at 2.60 and 2 at 2.68 Å) [CdSe₄ tetrahedron, angles 106 to 123°]. Se1 has 2 Cd at 2.68 Å (106° apart), 2 Y at 2.95 Å and 2 Cs at 3.67 Å. Se2 has 1 Cd at 2.60 Å, 2 Y at 2.90 Å and 3 Cs (2 at 3.87 and 1 at 3.89 Å). The shortest Y–Cd distance is 3.58 Å.", "Formation energy: −1.570 eV per atom, from bcc Cs (space group Im-3m), hcp Y (space group P6_3/mmc, ferromagnetic in the lowest state that our search found in PBE0, unlike the real metal), hcp Cd (space group P6_3/mmc) and trigonal Se (space group P3_121).", "Magnetism: no moments.", "r²SCAN had relaxed the crystal to 32.10 Å³ per atom.", "Band gap (PBE0): 3.75 eV, direct, at Γ. On this structure r²SCAN's gap is 2.69 eV, and direct."]}, "run_times": {"this_calculation": ["r²SCAN single point, 4 runs (12 atoms): from 11 s (20 k-points) to 19 s (120 k-points) on 4 vCPUs (AMD EPYC), summing to 63 s.", "r²SCAN relaxation (12 atoms, 24 k-points, 4 steps): 13 s on 4 vCPUs (AMD EPYC).", "PBE0 relaxation (12 atoms, 20 k-points, 5 steps): 92 s on 16 vCPUs (AMD EPYC).", "r²SCAN single point with band energies (12 atoms, 24 k-points, bands at 49 k-points): 6 s on 16 vCPUs (AMD EPYC).", "r²SCAN single point with band energies (12 atoms, 24 k-points, bands at 4 k-points): 13 s on 4 vCPUs (AMD EPYC).", "PBE0 single point with band energies (12 atoms, 24 k-points, bands at 1 k-point): 21 s on 16 vCPUs (AMD EPYC).", "Together these used 38 vCPU-minutes."]}}